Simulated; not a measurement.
{"formula": "Zr2Ni", "space_group": "I4/mcm", "property": "sound speeds, the Debye temperature, and rough estimates of the thermal conductivity", "method": {"name": "Christoffel's equation for sound, starting from the crystal as relaxed in vdW-DF3-opt2", "program": "VASP 6.6.1", "run_in": "vdW-DF3-opt2", "by_quantity": ["Debye temperature, longitudinal speed of sound, transverse speed of sound: vdW-DF3-opt2, from the elastic constants"], "in_general": "The elastic constants, from strained cells in the ground state's own method, give the speeds and the Debye temperature. Cahill's model gives the conductivity of a glass, and Slack's formula a rough one for the crystal, with no scattering calculated and the anharmonicity guessed from Poisson's ratio. In our test on 51 measured crystals, with r²SCAN's elastic constants, Slack's was typically off by a factor of 2.6, either way. The ground state's own program gives the stresses. Our own scripts fit the elastic constants to them, and apply the published formulas."}, "values": {"longitudinal_sound_speed_of_a_polycrystal_in_km/s": 4.59, "shear_sound_speed_of_a_polycrystal_in_km/s": 1.72, "Debye_mean_of_the_sound_speeds_in_km/s": 1.92, "highest_sound_speed_in_any_direction_in_km/s": 4.82, "lowest_sound_speed_in_any_direction_in_km/s": 1.07, "acoustic_impedance_of_a_polycrystal_in_MRayl": 34.1, "Debye_temperature_from_the_elastic_constants_in_K": 218, "least_lattice_thermal_conductivity_at_300_K_by_Cahill's_model_in_W/(m_K)": 0.6, "lattice_thermal_conductivity_at_300_K_by_Slack's_formula_in_W/(m_K)": null}, "structure": {"cell": {"a": 6.454, "c": 5.175}, "sites": [["Zr", "8h", 0.1624, 0.6624, 0], ["Ni", "4a", 0, 0, 0.25]], "relaxed_in": "vdW-DF3-opt2", "starting_structure": "a measured one from the Crystallography Open Database"}, "notes_on_the_results": {"notes": ["Sound, from the elastic constants by VASP's vdW-DF3-opt2: in a polycrystal 4.59 km/s lengthwise and 1.72 in shear, from a bulk modulus of 127 GPa, a shear modulus of 22.1 GPa and a density of 7.43 g/cm³. Its acoustic impedance is 34.1 MRayl.", "The three waves' speeds in km/s are 4.82, 1.88 and 1.07 along a; 4.76, 1.88 and 1.88 along c. Over all directions they range from 1.07 to 4.82.", "Debye temperature: 218 K, from a mean speed of 1.92 km/s, which is over the single crystal's directions and weights the slowest waves most.", "Cahill's model gives 0.60 W/(m K) at 300 K for the conductivity that its lattice would have as a glass, which is roughly the least that it could have.", "In vdW-DF3-opt2 it is a metal, whose electrons carry and scatter heat, so Slack's estimate is left out."]}, "run_times": {"this_calculation": ["The learned potential PET-OMat, finite-difference Hessian to precondition DFT's relaxation, 4 runs (6 atoms): 9 s each on 4 vCPUs (AMD EPYC), summing to 36 s.", "VASP, vdW-DF3-opt2 relaxation in a fixed cell for the elastic constants, 4 runs (6 atoms, 13×13×13 k-mesh): from 13 min to 22 min (both of those: 3 steps) on 16 vCPUs, summing to 63 min.", "Together these used 17 vCPU-hours."]}}